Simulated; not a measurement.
{"material": "In₀.₁₂₅Ga₀.₈₇₅N/Al₀.₀₆₂₅Ga₀.₉₃₇₅N on GaN(0001)", "family": "junctions of wurtzite nitrides and oxides", "design": {"substrate": "GaN", "face": "0001", "first": "In0.125Ga0.875N", "second": "Al0.0625Ga0.9375N"}, "junction": "In₀.₁₂₅Ga₀.₈₇₅N/Al₀.₀₆₂₅Ga₀.₉₃₇₅N on GaN(0001)", "substrate": "GaN", "face": "0001", "method": "VASP. Each layer is strained to the substrate's lattice and relaxed in r²SCAN+rVV10. Its band edges are HSE06's, plus the shift that spin–orbit coupling gives the valence edge in r²SCAN. A superlattice of the two, relaxed in r²SCAN, lines them up. An alloy's conduction edge is the centre of its lowest unfolded valley.", "check_against_measurements": {"summary": "Against ten measured wurtzite junctions, all with GaN or ZnO as one side, changes in the barrier for holes were worse than predicting none. That comes from ScAlN on GaN, which missed a second-hand value (Jin et al., 2020, as quoted by Lonergan et al., 2026) by 0.79 eV. Our DFT code gives the same barrier within 0.01, and the cause is unchecked. Scandium was left out of these rules after that was seen. The other nine missed by 0.07 on average, where their measured barriers average only 0.11 and none is over 0.25, so they miss the bar too. Of four barriers for electrons, two came out at about half the measured value, and one at over twice it. Larger barriers are unchecked, and the gaps weren't scored.", "properties": {"barrier for electrons": {"bar": "missed, with only four measured junctions against the six needed, which were 0.18 eV off on barriers that average 0.33", "least_change_taken_as_resolved": "0.35 eV"}, "barrier for holes": {"bar": "missed, with an error in a change of 0.25 eV, or 0.09 without one junction with scandium, where predicting no change has 0.17 and the bar is half of that", "least_change_taken_as_resolved": "0.35 eV"}}, "failed": {"barrier for holes, counting one junction with scandium, which was then left out of the family": "an error in a change of 0.25 eV, against a bar of 0.09 and 0.17 for predicting no change"}}, "limits": "The atoms are at rest and the interfaces abrupt. Each layer is taken as coherent and uniform, whether or not it could be grown so. This method's gaps are mostly too small, by up to about 0.3 eV in cubic III–V compounds, 0.5 in cubic II–VI ones and 0.9 in ZnO, so it can close a narrow gap that is really open. On this polar face the layers' polarisation gives them fields. The barriers are the steps at the interfaces, without those. An alloy's small cell can split its top valence bands without any strain, which lifts its valence edge. The small cell also mixes the valleys, so the conduction edge can lie 0.3 eV above the cell's lowest level, and is then uncertain by about 0.1. The line-up is the mean over two cuts of the alloy's cell, of which the first is shown.", "definition": "A barrier is the step in energy that a carrier meets in passing from the first layer into the second, as the mean of the superlattice's two interfaces. For electrons it is the second layer's conduction edge less the first's, and for holes the first layer's valence edge less the second's.", "barriers_eV": {"HSE06": {"electrons": 0.41, "holes": 0.21}, "HSE06 with spin–orbit coupling": {"electrons": 0.41, "holes": 0.191}}, "alignment_as_calculated": "of type I, with both carriers in the first layer, though its smaller barrier is near enough to zero for the method's error to change the type", "fields_along_0001_in_the_superlattices_layers_MV_per_cm": [-1.2, 1.6], "first_layer": {"material": "In0.125Ga0.875N", "cell": "one special quasirandom structure of 32 atoms", "unstrained_a_by_Vegards_law_A": 3.227, "mean_strain_in_plane_percent": -1.39, "strain_along_growth_axis_percent": 0.8, "mean_tensile_stress_in_plane_GPa": -6.1, "mean_bond_lengths_A": {"Ga–N": 1.944, "In–N": 2.089}, "band_gap_eV": {"HSE06": 2.729, "HSE06 with spin–orbit coupling": 2.746}, "HSE06_valleys_above_conduction_edge_eV": {"Γ": [0.0], "U": [2.35, 2.32, 2.35], "K": [3.23], "M": [3.54, 3.53, 3.54]}, "r2SCAN_splitting_of_top_two_valence_bands_by_strain_and_the_cells_low_symmetry_eV": 0.017, "structure_before_relaxing": {"cell_A": [[6.364, 0.0, 0.0], [-3.182, 5.511, 0.0], [0.0, 0.0, 10.585]], "symbols": ["In", "N", "Ga", "N", "Ga", "N", "Ga", "N", "Ga", "N", "In", "N", "Ga", "N", "Ga", "N", "Ga", "N", "Ga", "N", "Ga", "N", "Ga", "N", "Ga", "N", "Ga", "N", "Ga", "N", "Ga", "N"], "positions_A": [[0.0, 1.837, 1.323], [0.0, 1.837, 3.308], [1.591, 0.919, 3.969], [1.591, 0.919, 0.662], [0.0, 1.837, 6.616], [0.0, 1.837, 8.6], [1.591, 0.919, 9.262], [1.591, 0.919, 5.954], [-1.591, 4.593, 1.323], [-1.591, 4.593, 3.308], [0.0, 3.674, 3.969], [0.0, 3.674, 0.662], [-1.591, 4.593, 6.616], [-1.591, 4.593, 8.6], [0.0, 3.674, 9.262], [0.0, 3.674, 5.954], [3.182, 1.837, 1.323], [3.182, 1.837, 3.308], [4.773, 0.919, 3.969], [4.773, 0.919, 0.662], [3.182, 1.837, 6.616], [3.182, 1.837, 8.6], [4.773, 0.919, 9.262], [4.773, 0.919, 5.954], [1.591, 4.593, 1.323], [1.591, 4.593, 3.308], [3.182, 3.674, 3.969], [3.182, 3.674, 0.662], [1.591, 4.593, 6.616], [1.591, 4.593, 8.6], [3.182, 3.674, 9.262], [3.182, 3.674, 5.954]]}, "structure_after_relaxing": {"cell_A": [[6.364, 0.0, 0.0], [-3.182, 5.511, 0.0], [0.0, 0.0, 10.58]], "symbols": ["In", "N", "Ga", "N", "Ga", "N", "Ga", "N", "Ga", "N", "In", "N", "Ga", "N", "Ga", "N", "Ga", "N", "Ga", "N", "Ga", "N", "Ga", "N", "Ga", "N", "Ga", "N", "Ga", "N", "Ga", "N"], "positions_A": [[-0.0, 1.828, 1.326], [-0.0, 1.738, 3.425], [1.599, 0.904, 4.005], [1.693, 0.876, 0.579], [0.0, 1.809, 6.657], [0.0, 1.827, 8.619], [1.611, 0.916, 9.232], [1.597, 0.903, 5.971], [-1.595, 4.608, 1.275], [-1.681, 4.654, 3.225], [0.0, 3.714, 4.041], [0.0, 3.783, 0.592], [-1.615, 4.591, 6.662], [-1.61, 4.591, 8.602], [-0.0, 3.689, 9.224], [-0.0, 3.672, 6.148], [3.182, 1.829, 1.317], [3.182, 1.833, 3.306], [4.765, 0.904, 4.005], [4.671, 0.876, 0.579], [3.182, 1.84, 6.606], [3.182, 1.848, 8.557], [4.753, 0.916, 9.232], [4.767, 0.903, 5.971], [1.595, 4.608, 1.275], [1.681, 4.654, 3.225], [3.182, 3.686, 3.942], [3.182, 3.664, 0.644], [1.615, 4.591, 6.662], [1.61, 4.591, 8.602], [3.182, 3.664, 9.265], [3.182, 3.675, 5.924]]}}, "second_layer": {"material": "Al0.0625Ga0.9375N", "cell": "one special quasirandom structure of 32 atoms", "unstrained_a_by_Vegards_law_A": 3.177, "mean_strain_in_plane_percent": 0.16, "strain_along_growth_axis_percent": -0.05, "mean_tensile_stress_in_plane_GPa": 0.8, "mean_bond_lengths_A": {"Al–N": 1.897, "Ga–N": 1.948}, "band_gap_eV": {"HSE06": 3.349, "HSE06 with spin–orbit coupling": 3.346}, "HSE06_valleys_above_conduction_edge_eV": {"Γ": [0.0], "U": [2.1, 2.1, 2.1], "K": [2.98], "M": [3.01, 3.01, 3.01]}, "r2SCAN_splitting_of_top_two_valence_bands_by_strain_and_the_cells_low_symmetry_eV": 0.004, "structure_before_relaxing": {"cell_A": [[6.364, 0.0, 0.0], [-3.182, 5.511, 0.0], [0.0, 0.0, 10.326]], "symbols": ["Al", "N", "Ga", "N", "Ga", "N", "Ga", "N", "Ga", "N", "Ga", "N", "Ga", "N", "Ga", "N", "Ga", "N", "Ga", "N", "Ga", "N", "Ga", "N", "Ga", "N", "Ga", "N", "Ga", "N", "Ga", "N"], "positions_A": [[0.0, 1.837, 1.291], [0.0, 1.837, 3.227], [1.591, 0.919, 3.872], [1.591, 0.919, 0.645], [0.0, 1.837, 6.454], [0.0, 1.837, 8.39], [1.591, 0.919, 9.035], [1.591, 0.919, 5.809], [-1.591, 4.593, 1.291], [-1.591, 4.593, 3.227], [0.0, 3.674, 3.872], [0.0, 3.674, 0.645], [-1.591, 4.593, 6.454], [-1.591, 4.593, 8.39], [0.0, 3.674, 9.035], [0.0, 3.674, 5.809], [3.182, 1.837, 1.291], [3.182, 1.837, 3.227], [4.773, 0.919, 3.872], [4.773, 0.919, 0.645], [3.182, 1.837, 6.454], [3.182, 1.837, 8.39], [4.773, 0.919, 9.035], [4.773, 0.919, 5.809], [1.591, 4.593, 1.291], [1.591, 4.593, 3.227], [3.182, 3.674, 3.872], [3.182, 3.674, 0.645], [1.591, 4.593, 6.454], [1.591, 4.593, 8.39], [3.182, 3.674, 9.035], [3.182, 3.674, 5.809]]}, "structure_after_relaxing": {"cell_A": [[6.364, 0.0, 0.0], [-3.182, 5.511, 0.0], [0.0, 0.0, 10.33]], "symbols": ["Al", "N", "Ga", "N", "Ga", "N", "Ga", "N", "Ga", "N", "Ga", "N", "Ga", "N", "Ga", "N", "Ga", "N", "Ga", "N", "Ga", "N", "Ga", "N", "Ga", "N", "Ga", "N", "Ga", "N", "Ga", "N"], "positions_A": [[-0.0, 1.837, 1.282], [-0.0, 1.837, 3.179], [1.585, 0.922, 3.859], [1.556, 0.939, 0.671], [0.0, 1.837, 6.452], [-0.0, 1.837, 8.399], [1.588, 0.92, 9.043], [1.589, 0.92, 5.811], [-1.59, 4.594, 1.284], [-1.591, 4.593, 3.234], [-0.0, 3.667, 3.859], [0.0, 3.634, 0.671], [-1.589, 4.594, 6.45], [-1.588, 4.594, 8.404], [-0.0, 3.671, 9.043], [-0.0, 3.672, 5.811], [3.182, 1.836, 1.284], [3.182, 1.837, 3.234], [4.779, 0.922, 3.859], [4.808, 0.939, 0.671], [3.182, 1.835, 6.45], [3.182, 1.834, 8.404], [4.776, 0.92, 9.043], [4.775, 0.92, 5.811], [1.59, 4.594, 1.284], [1.591, 4.593, 3.234], [3.182, 3.674, 3.868], [3.182, 3.674, 0.65], [1.589, 4.594, 6.45], [1.588, 4.594, 8.404], [3.182, 3.674, 9.033], [3.182, 3.674, 5.82]]}}, "superlattice_before_relaxing": {"cell_A": [[6.364, 0.0, 0.0], [-3.182, 5.511, 0.0], [0.0, 0.0, 31.365]], "symbols": ["In", "N", "Ga", "N", "Ga", "N", "Ga", "N", "Ga", "N", "In", "N", "Ga", "N", "Ga", "N", "Ga", "N", "Ga", "N", "Ga", "N", "Ga", "N", "Ga", "N", "Ga", "N", "Ga", "N", "Ga", "N", "In", "N", "Ga", "N", "Ga", "N", "In", "N", "Ga", "N", "Ga", "N", "Ga", "N", "Ga", "N", "Al", "N", "Ga", "N", "Ga", "N", "Ga", "N", "Ga", "N", "Ga", "N", "Ga", "N", "Ga", "N", "Ga", "N", "Ga", "N", "Ga", "N", "Ga", "N", "Ga", "N", "Ga", "N", "Ga", "N", "Ga", "N", "Al", "N", "Ga", "N", "Ga", "N", "Ga", "N", "Ga", "N", "Ga", "N", "Ga", "N", "Ga", "N"], "positions_A": [[0.0, 1.828, 1.326], [0.0, 1.738, 3.425], [1.599, 0.904, 4.005], [1.693, 0.876, 0.579], [0.0, 1.809, 6.657], [0.0, 1.827, 8.619], [1.611, 0.916, 9.232], [1.597, 0.903, 5.971], [-1.595, 4.608, 1.275], [-1.681, 4.654, 3.225], [0.0, 3.714, 4.041], [0.0, 3.783, 0.592], [-1.615, 4.591, 6.662], [-1.61, 4.591, 8.602], [-0.0, 3.689, 9.224], [0.0, 3.672, 6.148], [3.182, 1.829, 1.317], [3.182, 1.833, 3.306], [4.765, 0.904, 4.005], [4.671, 0.876, 0.579], [3.182, 1.84, 6.606], [3.182, 1.848, 8.557], [4.753, 0.916, 9.232], [4.767, 0.903, 5.971], [1.595, 4.608, 1.275], [1.681, 4.654, 3.225], [3.182, 3.686, 3.942], [3.182, 3.664, 0.644], [1.615, 4.591, 6.662], [1.61, 4.591, 8.602], [3.182, 3.664, 9.265], [3.182, 3.675, 5.924], [0.0, 1.828, 11.906], [0.0, 1.738, 14.004], [1.599, 0.904, 14.584], [1.693, 0.876, 11.159], [-1.595, 4.608, 11.855], [-1.681, 4.654, 13.805], [0.0, 3.714, 14.621], [0.0, 3.783, 11.172], [3.182, 1.829, 11.897], [3.182, 1.833, 13.885], [4.765, 0.904, 14.584], [4.671, 0.876, 11.159], [1.595, 4.608, 11.855], [1.681, 4.654, 13.805], [3.182, 3.686, 14.522], [3.182, 3.664, 11.223], [-0.0, 1.837, 17.151], [-0.0, 1.837, 19.048], [1.585, 0.922, 19.728], [1.556, 0.939, 16.54], [0.0, 1.837, 22.321], [-0.0, 1.837, 24.268], [1.588, 0.92, 24.913], [1.589, 0.92, 21.681], [-1.59, 4.594, 17.154], [-1.591, 4.593, 19.104], [-0.0, 3.667, 19.728], [-0.0, 3.634, 16.54], [-1.589, 4.594, 22.32], [-1.588, 4.594, 24.274], [-0.0, 3.671, 24.913], [-0.0, 3.672, 21.681], [3.182, 1.836, 17.154], [3.182, 1.837, 19.104], [4.779, 0.922, 19.728], [4.808, 0.939, 16.54], [3.182, 1.835, 22.32], [3.182, 1.834, 24.274], [4.776, 0.92, 24.913], [4.775, 0.92, 21.681], [1.59, 4.594, 17.154], [1.591, 4.593, 19.104], [3.182, 3.674, 19.738], [3.182, 3.674, 16.519], [1.589, 4.594, 22.32], [1.588, 4.594, 24.274], [3.182, 3.674, 24.903], [3.182, 3.674, 21.69], [-0.0, 1.837, 27.482], [-0.0, 1.837, 29.378], [1.585, 0.922, 30.059], [1.556, 0.939, 26.87], [-1.59, 4.594, 27.484], [-1.591, 4.593, 29.434], [-0.0, 3.667, 30.059], [-0.0, 3.634, 26.87], [3.182, 1.836, 27.484], [3.182, 1.837, 29.434], [4.779, 0.922, 30.059], [4.808, 0.939, 26.87], [1.59, 4.594, 27.484], [1.591, 4.593, 29.434], [3.182, 3.674, 30.068], [3.182, 3.674, 26.85]]}, "superlattice_after_relaxing": {"cell_A": [[6.364, 0.0, 0.0], [-3.182, 5.511, 0.0], [0.0, 0.0, 31.365]], "symbols": ["In", "N", "Ga", "N", "Ga", "N", "Ga", "N", "Ga", "N", "In", "N", "Ga", "N", "Ga", "N", "Ga", "N", "Ga", "N", "Ga", "N", "Ga", "N", "Ga", "N", "Ga", "N", "Ga", "N", "Ga", "N", "In", "N", "Ga", "N", "Ga", "N", "In", "N", "Ga", "N", "Ga", "N", "Ga", "N", "Ga", "N", "Al", "N", "Ga", "N", "Ga", "N", "Ga", "N", "Ga", "N", "Ga", "N", "Ga", "N", "Ga", "N", "Ga", "N", "Ga", "N", "Ga", "N", "Ga", "N", "Ga", "N", "Ga", "N", "Ga", "N", "Ga", "N", "Al", "N", "Ga", "N", "Ga", "N", "Ga", "N", "Ga", "N", "Ga", "N", "Ga", "N", "Ga", "N"], "positions_A": [[0.0, 1.831, 1.347], [0.0, 1.742, 3.442], [1.6, 0.908, 4.013], [1.689, 0.881, 0.596], [0.0, 1.811, 6.655], [-0.0, 1.828, 8.615], [1.612, 0.916, 9.219], [1.597, 0.904, 5.976], [-1.597, 4.614, 1.292], [-1.682, 4.659, 3.239], [0.0, 3.719, 4.045], [0.0, 3.786, 0.624], [-1.615, 4.591, 6.66], [-1.611, 4.591, 8.598], [-0.0, 3.69, 9.213], [0.0, 3.673, 6.151], [3.182, 1.833, 1.325], [3.182, 1.836, 3.315], [4.764, 0.908, 4.013], [4.675, 0.881, 0.596], [3.182, 1.842, 6.605], [3.182, 1.85, 8.553], [4.752, 0.916, 9.219], [4.767, 0.904, 5.976], [1.597, 4.614, 1.291], [1.683, 4.659, 3.239], [3.182, 3.689, 3.948], [3.182, 3.671, 0.664], [1.615, 4.591, 6.66], [1.611, 4.591, 8.598], [3.182, 3.664, 9.256], [3.182, 3.675, 5.927], [-0.0, 1.829, 11.878], [0.0, 1.739, 13.974], [1.597, 0.907, 14.559], [1.694, 0.876, 11.144], [-1.595, 4.61, 11.838], [-1.682, 4.656, 13.787], [-0.0, 3.713, 14.588], [-0.0, 3.786, 11.16], [3.182, 1.828, 11.878], [3.182, 1.832, 13.866], [4.767, 0.907, 14.559], [4.67, 0.876, 11.144], [1.595, 4.61, 11.838], [1.682, 4.656, 13.787], [3.182, 3.685, 14.494], [3.182, 3.664, 11.214], [-0.0, 1.81, 17.169], [-0.0, 1.812, 19.06], [1.587, 0.915, 19.743], [1.563, 0.923, 16.526], [-0.0, 1.834, 22.325], [-0.0, 1.837, 24.267], [1.586, 0.92, 24.916], [1.591, 0.917, 21.689], [-1.609, 4.59, 17.19], [-1.603, 4.586, 19.128], [-0.0, 3.653, 19.721], [-0.0, 3.63, 16.697], [-1.585, 4.589, 22.324], [-1.586, 4.595, 24.273], [-0.0, 3.67, 24.917], [-0.0, 3.666, 21.675], [3.182, 1.833, 17.143], [3.182, 1.832, 19.098], [4.776, 0.915, 19.743], [4.801, 0.923, 16.526], [3.182, 1.829, 22.334], [3.182, 1.832, 24.28], [4.778, 0.92, 24.916], [4.773, 0.917, 21.689], [1.609, 4.59, 17.19], [1.603, 4.586, 19.128], [3.182, 3.661, 19.765], [3.182, 3.671, 16.471], [1.585, 4.589, 22.324], [1.586, 4.595, 24.273], [3.182, 3.676, 24.895], [3.182, 3.667, 21.707], [-0.0, 1.842, 27.488], [-0.0, 1.846, 29.387], [1.603, 0.924, 30.033], [1.552, 0.943, 26.867], [-1.593, 4.595, 27.476], [-1.598, 4.595, 29.416], [-0.0, 3.691, 30.049], [-0.0, 3.635, 26.868], [3.182, 1.845, 27.466], [3.182, 1.853, 29.402], [4.761, 0.924, 30.033], [4.811, 0.943, 26.867], [1.593, 4.595, 27.476], [1.598, 4.595, 29.416], [3.182, 3.676, 30.069], [3.182, 3.681, 26.832]]}, "run_times": ["r²SCAN+rVV10 relaxation of a strained layer in VASP, 2 runs (32 atoms): 1,335 to 1,691 s each on 16 vCPUs (Intel Xeon).", "r²SCAN and HSE06 levels of a strained layer in VASP, 2 runs (32 atoms): 3,605 to 4,458 s each on 16 vCPUs (AMD EPYC).", "r²SCAN levels of a strained layer, without and with spin–orbit coupling, in VASP, 2 runs (32 atoms): 864 to 1,042 s each on 16 vCPUs (AMD EPYC, Intel Xeon).", "r²SCAN relaxation of the superlattice in VASP, 2 runs (96 atoms): 1,146 to 1,400 s each on 60 vCPUs (Intel Xeon)."]}